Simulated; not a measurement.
{"formula": "CuCrZrS4", "space_group": "Cm", "property": "magnetic ground state among collinear orders", "method": {"name": "r²SCAN", "program": "dft", "known_error": "On insulators without a U in our tests, it told rightly whether a magnet has a net moment or is an antiferromagnet in 124 of 135, missed measured ordered moments by 0.4 μB on average, and gave an order to 9 of 22 that really have none. Its competing phases and elements may have used any of our builds. Put on one zero, their energies agreed within 0.13 meV per atom in nine of ten, but about one magnetic run in fifty ended in another state."}, "notes": ["The moments are spins alone, and a site's is that within a sphere whose radius is about 0.4 of its atom's shortest bond.", "A label such as S3 counts that element's sites, in the structure's order."], "caution": "Some of these results are doubtful; see the notes after them.", "values": {"magnetic_order": "antiferromagnetic", "kind_of_order_is_decided_in_this_method": true, "net_moment_μB_per_formula_unit": 0.0, "site_moments_μB": {"Cr": [2.74, -2.74], "S3": [0.03, -0.03], "S4": [0.05, -0.05]}, "list_of_orders": [{"order": "the ground state's order (spins opposed in none of the Cr–Cr pairs at 3.60 Å, all at 6.19 Å and none at 6.53 Å)", "energy_meV_per_magnetic_atom": -6.1}, {"order": "spins opposed in none of the Cr–Cr pairs at 3.60 Å, all at 6.19 Å and half at 6.53 Å", "energy_meV_per_magnetic_atom": -5.9}, {"order": "spins opposed in none of the Cr–Cr pairs at 3.60 Å, all at 6.19 Å and all at 6.53 Å", "energy_meV_per_magnetic_atom": -5.7}, {"order": "parallel spins", "energy_meV_per_magnetic_atom": 0}, {"order": "spins opposed in all of the Cr–Cr pairs at 3.60 Å, none at 6.19 Å and half at 6.53 Å", "energy_meV_per_magnetic_atom": 15.6}]}, "structure": {"cell": {"a": 12.549, "b": 3.599, "c": 6.189, "beta": 98.67}, "sites": [["Cu", "2a", 0, 0, 0], ["Cr", "2a", 0.2179, 0, 0.0656], ["Zr", "2a", 0.712, 0, 0.5578], ["S", "2a", 0.0973, 0, 0.7097], ["S", "2a", 0.3265, 0, 0.4224], ["S", "2a", 0.5959, 0, 0.1819], ["S", "2a", 0.8229, 0, 0.9479]], "relaxed_in": "r²SCAN", "starting_structure": "a calculated one from the Alexandria database"}, "ground_state": {"method": "r²SCAN", "program": "dft", "energy_above_hull_meV_per_atom": 52}, "notes_on_the_results": {"notes": ["By their coarse meshes of k-points, the list's energies can be several meV off.", "The crystal lies 52 meV per atom above another structure of this formula, one from the Materials Project in space group Imma.", "Spins are parallel out to 3.60 Å, and opposed in all of the Cr–Cr pairs at 6.19 Å and in none at 6.53 Å. The spins form alternating (001) layers, 6.1 Å apart.", "This is the lowest state found from nine collinear starts. The list's distances and energies, per Cr, are from rougher runs with fewer k-points, on the structure relaxed from parallel spins. With the full k-points, and relaxed only where that promised a gain, this state lies 5.9 meV per Cr below parallel spins. Relaxing this order promised next to no gain, so its structure is the one to which the parallel start relaxed. The list leaves out further states, from +0.3 up.", "Without a U, the gap in r²SCAN of a compound with moments on an open d shell can be several times too narrow."]}}